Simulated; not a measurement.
{"formula": "Ba3Lu2O6", "space_group": "I4/mmm", "property": "vacancy", "of": {"defect": "Lu vacancy", "charge": 0}, "method": {"name": "r²SCAN supercell, relaxed in a fixed cell", "program": "dft", "known_error": "In 25 pure metals the vacancy's energy was 0.3 eV from the measured one on average and up to 1.1 eV off, and five vacancies other than O's in compounds with a gap were 0.2 to 1.1 eV too low; no alloy or metallic compound was checked, and of magnetic compounds only two oxides, whose O vacancies were 0.3 and 0.9 eV too high."}, "notes": ["Only the neutral defect was calculated, though in a crystal with a gap a charged one may cost less.", "The remaining notes are on the crystal's structure and ground state.", "The gap in r²SCAN is typically 20 to 30% too narrow, by our tests."], "structure": {"cell": {"a": 4.296, "c": 21.443}, "sites": [["Ba", "2a", 0, 0, 0], ["Ba", "4e", 0, 0, 0.1825], ["Lu", "4e", 0, 0, 0.3982], ["O", "4e", 0, 0, 0.3021], ["O", "8g", 0, 0.5, 0.0838]], "relaxed_in": "r²SCAN", "starting_structure": "a calculated one, made by putting other elements into a structure from the Materials Project or the Crystallography Open Database and relaxing it with the learned potential PET-OMat"}, "values": {"formation_energy_with_its_atom_put_in_its_element_eV": null, "element_as": null, "change_of_net_moment_muB": null}, "ground_state": {"method": "r²SCAN", "program": "dft", "energy_above_hull_meV_per_atom": 16, "magnetic_order": "none"}, "notes_on_the_results": {"notes": ["Its energy isn't settled. Of the 63 atoms over 5.3 Å away, it moves 1 by more than the 0.5 Å that is allowed. The largest such move is O's 0.51 Å, so the supercell may be too small for it, or the crystal unstable. In a supercell of 99 atoms that repeats every 12.9 Å, the calculation gave 12.07 eV for the vacancy, against hcp Lu (space group P6_3/mmc, ferromagnetic in r²SCAN, unlike the real metal; the moments lower that metal by about 25 meV per Lu atom). The cell's net moment changed by 1.00 μB. A lone vacancy's energy in this crystal may be very different, so nothing here counts as a value. A learned potential (PET-OMat) gave DFT its first guess. Four further starting structures for DFT had a new bond between two of the vacancy's anions, or one anion moved into the empty site. Those gave no clearly lower form."]}, "run_times": {"this_property": ["The learned potential PET-OMat, relaxations of a supercell with a vacancy (98 atoms, 1 defect position): 3.1 min on 16 vCPUs (AMD EPYC).", "r²SCAN relaxation in a fixed cell, 15 runs (4 k-points): from 39 s (98 atoms, 6 steps) to 5.2 min (98 atoms, spin-polarised, 16 steps) on 16 vCPUs (AMD EPYC), summing to 32 min.", "r²SCAN single point, 21 runs: from 49 s (98 atoms, 4 k-points, spin-polarised) to 2.5 min (98 atoms, 16 k-points, spin-polarised) on 16 vCPUs (AMD EPYC), summing to 26 min.", "r²SCAN single point, 2 runs (11 atoms): 8 s (36 k-points) and 12 s (144 k-points) on 4 vCPUs (AMD EPYC).", "Together these used 16 vCPU-hours.", "Its runs, timed or not, include those on the perfect crystal, but not any shared ones behind its element's energy."]}}